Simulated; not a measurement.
{"formula": "Li2LaAlH8", "space_group": "P-1", "property": "spin–orbit splittings at the band edges", "method": {"name": "r²SCAN with spin–orbit coupling", "program": "dft", "known_error": "In our tests on 11 semiconductors with no atom heavier than tellurium, r²SCAN's split-off energies were typically 5% under the measured ones (in Carrier and Wei, arXiv:cond-mat/0403409), while its gaps are usually too narrow, and its spin splittings have had only one test against measurement (Sakano et al., arXiv:1205.3005)."}, "notes": ["The bands, and so the gap, were made self-consistent with spin–orbit coupling, with no atom moved.", "The crystal has an inversion, which with time reversal keeps every level twofold, so no band's spins are split.", "Coordinates of k are in the reciprocal axes of the conventional cell.", "The remaining notes are on the crystal's structure and ground state.", "The gap in r²SCAN is typically 20 to 30% too narrow, by our tests."], "values": {"r²SCAN_gap_without_the_coupling_eV": 2.23, "r²SCAN_gap_with_the_coupling_eV": 2.23, "valence_top_at": "zone-boundary point k = (0, 0, 0.5)", "conduction_bottom_at": "Γ", "valence_spin_splitting_meV": 0, "valence_spin_splitting_coefficient_α_eV_Å": 0, "conduction_spin_splitting_meV": 0, "conduction_spin_splitting_coefficient_α_eV_Å": 0}, "structure": {"cell": {"a": 4.56, "b": 4.564, "c": 5.799, "alpha": 89.41, "beta": 73.91, "gamma": 86.96}, "sites": [["Li", "2i", 0.448, 0.5211, 0.2461], ["La", "1a", 0, 0, 0], ["Al", "1f", 0.5, 0, 0.5], ["H", "2i", 0.1923, 0.2289, 0.6185], ["H", "2i", 0.2169, 0.4859, 0.0404], ["H", "2i", 0.2808, 0.7263, 0.6357], ["H", "2i", 0.4239, 0.9573, 0.2155]], "relaxed_in": "r²SCAN", "starting_structure": "a calculated one from the Alexandria database"}, "ground_state": {"method": "r²SCAN", "program": "dft", "energy_above_hull_meV_per_atom": 55, "magnetic_order": "none"}, "notes_on_the_results": {"notes": ["Without the coupling, neither edge is a threefold level that lies clear of the other bands, so no split-off energy is given."]}, "run_times": {"this_property": ["r²SCAN+SOC single point with band energies (12 atoms, 90 k-points, with a search for the band edges over many further k-points): 11 s on 16 vCPUs (Intel Xeon)."]}}